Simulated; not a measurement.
{"formula": "Sr2AlSn", "space_group": "P2_1/m", "property": "Mössbauer parameters", "of": {"nucleus": "119Sn"}, "method": {"name": "r²SCAN", "program": "dft", "known_error": "In our tests its isomer shifts missed 27 measured ones by 0.12 mm/s on average, and its splittings were typically a quarter off, and too large for tin(II)."}, "notes": ["The parameters are for atoms at rest. Velocities are for the γ ray of 23.87 keV. The splitting has the sign of eQVzz, for the excited level's tabulated quadrupole moment Q of −132 mb (Stone, IAEA, INDC(NDS)-0833, 2021).", "The isomer shift is against CaSnO₃ or SnO₂, from the density at the nucleus by a straight line that is fitted to the measured shifts of 27 sites. How well it ranks similar crystals hasn't been tested.", "Spin–orbit coupling is left out, which can move the gradients at and beside Sn. In our tests it moved some heavy elements' by next to nothing, and Bi's in Bi₂Se₃ by over half."], "structure": {"cell": {"a": 6.586, "b": 4.527, "c": 9.6, "beta": 107.37}, "sites": [["Sr", "2e", 0.2095, 0.25, 0.4288], ["Sr", "2e", 0.7119, 0.25, 0.9308], ["Al", "2e", 0.1486, 0.25, 0.7838], ["Sn", "2e", 0.6484, 0.25, 0.2843]], "relaxed_in": "r²SCAN", "starting_structure": "a calculated one from the Alexandria database"}, "values": {"sites": {"Sn": {"isomer_shift_mm_per_s": 1.87, "quadrupole_splitting_mm_per_s": -0.22, "Vzz_1e21_V_per_m2": 2.43, "asymmetry": 0.65, "Vzz_axis": "along b"}}}, "ground_state": {"method": "r²SCAN", "program": "dft", "energy_above_hull_meV_per_atom": 60, "magnetic_order": "none"}, "notes_on_the_results": {"notes": ["By Löwdin's projections, Sn's valence shell holds 1.28 s and 3.11 p electrons, of which the p orbital along the axis of Vzz holds 0.94 electrons, and the two across it 1.09 each on average. These counts move charge from anions to cations, so they compare only between sites with like neighbours, and to about 0.03 electron. In our tests an imbalance of under 0.2 electron followed the gradient poorly. In a few test crystals an s electron was worth about +3.6 mm/s of shift, and a p electron −0.4."]}, "run_times": {"this_property": ["r²SCAN single point with electric field gradients, 2 runs (8 atoms): 16 s (700 k-points) and 20 s (1,512 k-points) on 16 vCPUs (AMD EPYC).", "r²SCAN single point (8 atoms, 336 k-points): 10 s on 16 vCPUs (AMD EPYC).", "Together these used 12 vCPU-minutes."]}}